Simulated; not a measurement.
{"formula": "Fe2P", "space_group": "Amm2", "property": "the elastic constants, and the bulk, shear and Young's moduli, in HSE06", "method": {"name": "small strains in HSE06, starting from the crystal as relaxed in HSE06", "program": "dft", "run_in": "HSE06", "by_quantity": ["elastic constant C₁₁, elastic constant C₁₂, elastic constant C₁₃, elastic constant C₃₃, elastic constant C₄₄, elastic constant C₆₆: HSE06; in the listed cell's axes, as a mean over any domains of the calculated Amm2 structure"], "in_general": "The crystal is relaxed in HSE06, with D3 dispersion if its ground state is in HSE06+D3 or has layers, chains or molecules, and strained slightly along each independent direction, in its magnetic order. Each cell's atoms are relaxed on a coarse k-mesh, and r²SCAN's change of stress on a fine one corrects for that, except in magnetic, correlated or nearly gapless insulators. The moduli are Hill's means at 0 K. The DFT code relaxes the crystal and each strained cell's atoms, and gives the stresses. Our own scripts combine them and fit the constants.", "caveats": ["Those differ slightly, which adds to the error of any difference between the runs, and can by itself fail a check."]}, "caution": "Some of these results are doubtful; see the notes after them.", "values": {"bulk_modulus_in_HSE06_in_GPa": 111, "shear_modulus_in_HSE06_in_GPa": 67, "Young's_modulus_in_HSE06_in_GPa": 167}, "structure": {"cell": {"a": 3.395, "b": 10.856, "c": 6.187}, "sites": [["Fe", "2a", 0, 0, 0], ["Fe", "2b", 0.5, 0, 0.3223], ["Fe", "4d", 0, 0.1911, 0.3532], ["Fe", "4e", 0.5, 0.135, 0.7088], ["P", "2a", 0, 0, 0.5956], ["P", "4e", 0.5, 0.1683, 0.0733]], "relaxed_in": "HSE06", "starting_structure": "a measured one from the Crystallography Open Database"}, "notes_on_the_results": {"notes": ["The DFT code strained the relaxed crystal in HSE06. Its largest moment is 3.07 μB. Its stresses are corrected for a coarse k-mesh by runs of r²SCAN. r²SCAN has next to no gap there, so a second coarse mesh checks that correction. HSE06 is poor for d metals. In a magnetic alloy or element, HSE06 has several states of the d orbitals, and one of lower symmetry may lie below this one. In our tests in HSE06 one did in four of eight such metals, by 0.04 to 0.21 eV per atom.", "Elastic constants in GPa (atoms relaxed under strains of about 2%, x along a and y in the plane of a and b): C₁₁ = 168, C₁₂ = 68.1, C₁₃ = 81.5, C₂₂ = 199, C₂₃ = 59.8, C₃₃ = 216, C₄₄ = 72.3, C₅₅ = 74.1, C₆₆ = 68.0.", "A polycrystal, by Hill's mean: bulk modulus 111 GPa, shear modulus 67.1 GPa, Young's modulus 167 GPa, Poisson's ratio 0.25.", "With 30 k-points on the coarse mesh in place of 20, the bulk and shear moduli are 110 and 67.4 GPa, and single strains' stiffnesses move by up to 3%.", "Held at HSE06's lattice and not its own, and with its atoms relaxed, r²SCAN gives a bulk modulus of 73.3 GPa and a shear modulus of 50.2 GPa."], "on_the_method": {"caveats": ["The DFT code strained the relaxed crystal in HSE06. Its largest moment is 3.07 μB. Its stresses are corrected for a coarse k-mesh by runs of r²SCAN.", "With 30 k-points on the coarse mesh in place of 20, the bulk and shear moduli are 110 and 67.4 GPa, and single strains' stiffnesses move by up to 3%.", "r²SCAN has next to no gap there, so a second coarse mesh checks that correction. HSE06 is poor for d metals. In a magnetic alloy or element, HSE06 has several states of the d orbitals, and one of lower symmetry may lie below this one. In our tests in HSE06 one did in four of eight such metals, by 0.04 to 0.21 eV per atom."]}}, "run_times": {"this_calculation": ["r²SCAN relaxation in a fixed cell for the elastic constants, 7 runs (18 atoms, 1,020 k-points, spin-polarised): from 17 min (9 steps) to 76 min (8 steps) on 16 vCPUs, summing to 4.6 h.", "HSE06 relaxation in a fixed cell for the elastic constants, 7 runs (18 atoms, 20 k-points, spin-polarised): from 8.5 min (5 steps) to 25 min (6 steps) on 16 vCPUs, summing to 1.9 h.", "r²SCAN single point for the elastic constants, 13 runs (18 atoms, spin-polarised): from 8 s (20 k-points) to 19 s (30 k-points) on 4 vCPUs (AMD EPYC), summing to 2.7 min.", "r²SCAN single point for the elastic constants, 7 runs (18 atoms, 1,020 k-points, spin-polarised): 1.8 to 11 min each on 16 vCPUs, summing to 45 min.", "HSE06 single point for the elastic constants, 6 runs (18 atoms, 30 k-points, spin-polarised): 6.5 to 10 min each on 16 vCPUs, summing to 50 min.", "Together these used 129 vCPU-hours."]}}